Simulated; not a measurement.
{"formula": "BaAu2Al", "space_group": "Pnma", "property": "optical response and colour of a metal", "method": {"name": "r²SCAN", "program": "dft", "known_error": "In our tests on 21 metals, its reflectance near 633 nm missed the measured one by 4 percentage points in the median, but by 19 to 28 in copper, TiN and AuAl₂, and in an earlier test by 38 in VN."}, "notes": ["The spectrum is that of independent particles, without local fields or spin–orbit coupling. The free electrons' damping isn't calculated, but taken as 0.1 eV. The transitions between bands are smeared by 0.1 eV, and their lifetimes, which would smooth peaks and dips, are left out.", "A reflectance is a flat surface's at normal incidence, and the colour is that of its mirror reflection in daylight. They and ε are means over polarisations. The film is free-standing and has that mean ε, and the sunlight is AM1.5G. The sphere is far smaller than the wavelength, and a value for a range is a mean over photon energy.", "r²SCAN puts the filled d bands of Au too high, so any transitions from them begin too low, in a true metal by some tenths of an eV.", "The lowest plasmon is taken as the first energy at which ε₁ rises through zero with an ε₂ under 2, or under 5 if that zero is sharp. The strongest peak of energy loss can lie far higher. Over 8 eV ε₁ often grazes zero, so the plasmon can be many eV wide, and another zero could have counted. Its energy hasn't been tested against measurement."], "values": {"unscreened_plasma_energy_of_free_electrons_eV": 3.19, "least_unscreened_plasma_energy_over_polarisations_eV": 2.56, "polarisation_of_plasmon_and_onset": "along b", "lowest_plasmon_eV": 9.95, "interband_onset_eV": null, "reflectance_percent": {"450 nm": 50, "550 nm": 58, "633 nm": 57, "650 nm": 59}, "permittivity_at_633_nm": {"ε1": -5.5, "ε2": 14}, "interband_ε2": {"0.5 eV": 63, "0.75 eV": 46, "1 eV": 38, "1.25 eV": 27, "1.5 eV": 21, "2 eV": 14, "3 eV": 6.8, "5 eV": 5.3}, "plasmonic_quality_−ε1/ε2_at_633_nm": 0.4, "colour_CIELAB": {"L*": 80, "a*": -3, "b*": 7, "C*": 7}, "sunlight_absorbed_by_an_opaque_piece_percent": 40, "daylight_through_a_10_nm_film_percent": 33, "width_of_hyperbolic_range_eV": 0.0, "absorption_of_a_small_sphere_in_water_um2_per_um3": {"400 to 700 nm": 27, "700 to 1350 nm": 5.6}, "mean_interband_ε2_from_800_to_2500_nm": 37}, "structure": {"cell": {"a": 7.766, "b": 4.652, "c": 11.054}, "sites": [["Ba", "4c", 0.1462, 0.25, 0.129], ["Au", "4c", 0.1592, 0.25, 0.7992], ["Au", "4c", 0.1829, 0.25, 0.4266], ["Al", "4c", 0.4714, 0.25, 0.894]], "relaxed_in": "r²SCAN", "starting_structure": "a guess, made by putting other elements into another crystal's structure, and relaxing or resizing it with learned potentials"}, "ground_state": {"method": "r²SCAN", "program": "dft", "energy_above_hull_meV_per_atom": 2, "magnetic_order": "none"}, "notes_on_the_results": {"notes": ["The free electrons' plasma energy is 3.19 eV (3.2 along a, 3.7 along b and 2.6 along c). The plasmon is given for light polarised along b, where the crystal conducts best. That polarisation's ε₁ first rises through zero at 5.12 eV, but with an ε₂ of 4.7 that is too damped to count as a plasmon. With such a loss a zero counts only if its width is under a fifth of its energy, and this one's width is more than that energy. The lowest zero that is sharp, or has little loss, is the plasmon at 9.95 eV.", "For light polarised along b, the ε₂ of the transitions between bands is already over 1 at 0.3 eV, the lowest energy that is looked at, so no onset is given. A clear window, in which it stays under 1 just above the plasmon, is looked for only where the plasmon lies under 5 eV.", "At 633 nm, by axis, ε is −1.3 + 13i along a, −8.2 + 11i along b and −6.9 + 17i along c. Depending on the polarisation, it reflects 48% along a, 63% along b and 60% along c, a contrast of 15 points.", "The absorption of a small sphere of it in water has no strong, clear peak between 0.5 and 5 eV, but rises to 70 μm² per μm³ by 5 eV. The sphere's plasmon needs ε₁ near −3.5 and a small ε₂.", "From 4.06 eV to 5.37 eV, ε₁ is negative for one polarisation and positive for another, and that is the widest of several such stretches. But to count as hyperbolic it has to be larger in size than ε₂ in both, and no such range is 0.05 eV wide. Within that stretch it comes nearest at 4.72 eV, where ε is −0.84 + 5.5i along a, −0.49 + 4.9i along b and 1.7 + 6.4i along c."]}, "run_times": {"this_property": ["r²SCAN single point with independent-particle optics (16 atoms, 168 k-points, 84-point k-mesh for the optics, 235 bands, k·p interpolation between the k-points): 78 s on 16 vCPUs (AMD EPYC)."]}}